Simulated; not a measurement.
{"formula": "HfTaN2", "space_group": "Pbcm", "property": "orbital make-up of the electronic states", "method": {"name": "r²SCAN, with Löwdin's projections of the states", "program": "our DFT code", "known_error": "In our tests on 61 crystals, our DFT code and VASP agreed within 0.05 eV on a centre and 1 point on a share nine times in ten, but another choice of orbitals often changes a share by 10 to 60% of itself, and typically moves a centre by 0.1 eV, or by 0.3 for an early metal's d and 0.7 for a metal's p."}, "notes": ["Our DFT code projects the states on free atoms' orbitals, made orthogonal by Löwdin's method, and our own script averages over energy, so counts and shares are approximate.", "A shell's centre is the mean energy of the middle 80% of its filled states, over all its element's atoms, and its marks are the means around their 10% and 90% points. Its count includes its share of the bonds, so a formally empty shell has one too.", "What a shell has below the lowest energy that is counted, as in the 2s bands of N, O and F, is left out, so its count can be short.", "Energies are from the Fermi level, and states are counted down to −12 eV. A shell may have gaps between its marks, so its centre is a mean and needn't be a level. Weight in a distant band can pull a mark far out, and the centre too.", "Densities of states are of both spins, and are converged to about 5%, except beside narrow peaks and in dips. Those at the Fermi level are averaged over about 0.1 eV, so beside a steep edge they take in its tail.", "The rest of the states lies in shells that aren't named, such as most elements' outer s, or in no orbital, as between the atoms. Most metals' empty p shells aren't projected on, so their neighbours' counts and shares take in part of that weight.", "These states are calculated without spin–orbit coupling, which would split Hf 5d and Ta 5d."], "values": {"filled_shells": {"Hf 5d": {"electrons_per_atom": 2.5, "centre_eV": -4.38, "lower_mark_eV": -7.6, "upper_mark_eV": -0.7}, "Ta 5d": {"electrons_per_atom": 3.3, "centre_eV": -4.17, "lower_mark_eV": -7.6, "upper_mark_eV": -0.6}, "N 2p": {"electrons_per_atom": 4.1, "centre_eV": -5.77, "lower_mark_eV": -7.7, "upper_mark_eV": -3.5}}, "states_at_the_fermi_level_per_eV_per_atom": 0.28, "mean_states_per_eV_per_atom_in_ranges_from_the_fermi_level": {"−1.5 to 0 eV": 0.29, "−0.3 to 0 eV": 0.25, "0 to 0.3 eV": 0.32, "0 to 1.5 eV": 0.21}, "shares_at_the_fermi_level_percent": {"Ta 5d": 45, "Hf 5d": 34, "N 2p": 14, "the rest": 7}, "states_at_the_fermi_level_per_eV_per_atom_of_its_element": {"Hf 5d": 0.39, "Ta 5d": 0.51, "N 2p": 0.079}}, "structure": {"cell": {"a": 6.096, "b": 5.265, "c": 5.518}, "sites": [["Hf", "4d", 0.1277, 0.0819, 0.25], ["Ta", "4d", 0.3785, 0.5852, 0.25], ["N", "4c", 0.3812, 0.25, 0], ["N", "4c", 0.8675, 0.25, 0]], "relaxed_in": "r²SCAN", "starting_structure": "a calculated one from the Alexandria database"}, "ground_state": {"method": "r²SCAN", "program": "our DFT code", "energy_above_hull_meV_per_atom": 102, "magnetic_order": "none"}, "notes_on_the_results": {"notes": ["Within 1.5 eV of the Fermi level the density of states, per eV and atom and averaged over about 0.1 eV, is highest (0.39) at −0.50 eV. It stays above half of that from −2.53 to +0.93 eV, which reaches beyond those 1.5 eV. Within 1.5 eV of the Fermi level it is lowest (0.082) at +1.40 eV."]}, "run_times": {"this_property": ["Our DFT code, r²SCAN single point with density of states (16 atoms, 294 k-points, 1,716-point k-mesh for the density of states): 35 s on 16 vCPUs (AMD EPYC)."]}}